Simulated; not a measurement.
{"formula": "CaF2", "space_group": "Pnma", "property": "effective masses", "method": {"name": "r²SCAN without spin–orbit coupling or phonons, as the bare bands' conductivity masses, averaged over each edge's carriers at 300 K", "program": "The DFT code and BoltzTraP2 26.3.1", "known_error": "We have no test on bands as narrow as its holes', whose masses depend strongly on the functional, and whose real carriers often hop as small polarons, while in our tests the electrons' masses of 12 semiconductors were 8% off HSE06's."}, "notes": ["A carrier's mass is the harmonic mean over directions.", "The distance to the next band is the least at one k-point, among the states within 0.1 eV of the edge.", "The remaining notes are on the crystal's structure and ground state.", "A real form can lie above another if it is made at high pressure or temperature. DFT can also misrank two forms, as r²SCAN puts rutile above anatase, and hcp Co above bcc.", "The gap of a halide in r²SCAN is typically 25 to 35% too narrow, by our tests."], "values": {"electron_mass_mₑ": 0.67, "electron_masses_by_direction_mₑ": {"along b": 0.64, "along c": 0.67, "along a": 0.72}, "electron_density_of_states_mass_mₑ": 0.64, "effective_density_of_conduction_states_at_300_K_per_cm3": 1.3e+19, "conduction_bottom_at": "Γ", "distance_to_the_next_conduction_band_eV": 0.04, "hole_mass_mₑ": 4.9, "hole_masses_by_direction_mₑ": {"along c": 3.9, "along b": 4.5, "along a": 7.5}, "hole_density_of_states_mass_mₑ": 6.2, "effective_density_of_valence_states_at_300_K_per_cm3": 3.8e+20, "valence_top_at": "Γ", "distance_to_the_next_valence_band_eV": 0.0}, "structure": {"cell": {"a": 5.927, "b": 3.563, "c": 6.972}, "sites": [["Ca", "4c", 0.2492, 0.25, 0.111], ["F", "4c", 0.3573, 0.25, 0.426], ["F", "4c", 0.479, 0.25, 0.8355]], "relaxed_in": "r²SCAN", "starting_structure": "a calculated one from the Materials Project"}, "ground_state": {"method": "r²SCAN", "program": "dft", "energy_above_hull_meV_per_atom": 35, "magnetic_order": "none"}, "notes_on_the_results": {"notes": ["The remaining notes are on the crystal's structure and ground state.", "The crystal lies 35 meV per atom above another structure of this formula, a measured one (COD 2300449) in space group Fm-3m."]}, "run_times": {"this_property": ["r²SCAN single point with band energies, 3 runs (12 atoms, 60 k-points): from 6 s (bands at 6 k-points) to 11 s (bands at 75 k-points) on 4 vCPUs (AMD EPYC), summing to 23 s.", "r²SCAN single point with band energies, 4 runs (12 atoms, 60 k-points): from 4 s (bands at 256 k-points) to 7 s (bands at 320 k-points) on 16 vCPUs (AMD EPYC), summing to 24 s.", "BoltzTraP2, band interpolation and Boltzmann transport (12 atoms, 10 bands, 589 irreducible k-points): 32 s on 4 vCPUs (AMD EPYC).", "Together these used 10 vCPU-minutes."]}}